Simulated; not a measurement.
{"material": "amorphous Ga₀.₇Al₀.₃O₁.₅ on Ge", "family": "amorphous insulators on silicon, germanium and other cubic channels", "design": {"channel": "Ge", "host": "Ga", "guest": "Al", "share": 0.3, "nitrogen": 0}, "what": "one periodic stack of amorphous Ga₀.₇Al₀.₃O₁.₅ and Ge(001), with two interfaces", "formula": "Al18Ga42Ge88O106", "method": "A stack is periodic, with two abrupt interfaces on Ge(001), and has no native oxide, interlayer, hydrogen or fixed charge. The insulator has just enough extra anions to take the electrons of the faces' cut bonds. The insulator was melted and quenched between the faces by the learned potential PET-MAD, with every mass set to 25 u, under restraints that keep the channel whole, its back bonds free of anions, the anions apart and the film unpolarised. Then r²SCAN relaxed it for up to about eight steps at one k-point, with the channel's inner planes held, and lined up the two sides by the potentials at their atoms. The insulator's edges are medians over 6 cells of the glass alone, which PET-MAD quenched and r²SCAN relaxed. They are from PBE0 with 1/ε∞ of exact exchange, in one snapshot of PET-MAD's zero-point and 300 K vibrations. The channel's edges are HSE06's at r²SCAN's lattice, with the valence edge raised as spin–orbit coupling raises r²SCAN's. The code is our DFT code, but for the channel's lattice and spin–orbit shift and the glass's ε∞, which are VASP's.", "check_against_measurements": {"summary": "This method failed its check, against internal photoemission from one group on 12 channels and photoemission from seven groups on silicon. Between channels, a change in the insulator's conduction edge over the channel's valence edge was 0.68 eV off (root mean square), where 0.5 was allowed and predicting no change gives 0.70. A change of insulator was 0.69 eV off for electrons, against 0.64, and 0.87 for holes, against 0.92. Without silica, both were about twice as far off as predicting no change. Against internal photoemission, the conduction edges of insulators other than silica lay 0.5 eV too low on silicon, on average, and 0.5 eV too high on germanium. Barriers for holes were 0.7 eV too high on average, and Al₂O₃'s and HfO₂'s on silicon 0.9 to 2.3 eV too high. Nine of the alloy channels weren't compared, SiGe among them. The channel's gap, which the barrier for electrons subtracts, is unchecked, as are the density, the permittivity and the bonds.", "properties": {}}, "caveats": ["The potential feels no long-range field, and it sets where the ions near the interface end up, and so the interface's dipole. Melting eight pairs again in r²SCAN moved their mean barriers by up to 0.7 eV, and the standard errors leave that out.", "A stack has a gap if r²SCAN gives it over 0.3 eV at its one k-point. The others are averaged in, and the mean is unsound if they are the majority.", "By our own rule, a cell is partly crystallised if its cations' strongest Bragg peak is over half a perfect crystal's. Glassy ones have 0.15 to 0.4 of it, and some lie between.", "The hybrid's gaps of these glasses can miss those of real films by about 2 eV either way. Silica's is 9.9 eV against a measured 8.9 (Afanas'ev and Stesmans, 2000)."], "this_stack": {"electron_barrier_ev": 0.854, "hole_barrier_ev": 3.905, "r2scan_gap_at_one_k_point_ev": 0.892}, "mean_of_all_stacks": {"electron_barrier_ev": 0.744, "hole_barrier_ev": 4.016, "percent_with_a_gap": 100.0}, "partly_crystallised": false, "strongest_bragg_peak_of_the_cations": 0.185, "mean_atom_of_the_channel_faces": {"bonds_to_insulator_anions": 2.125, "bonds_to_insulator_cations": 0.125, "bonds_along_the_face": 0.0, "share_with_under_four_bonds": 0.0}, "largest_force_left_ev_angstrom": 0.129, "quench_ps": 14.1, "structure_from_learned_potential": {"lattice_angstrom": [[11.361, 0.0, 0.0], [0.0, 11.361, 0.0], [0.0, 0.0, 32.578]], "sites_fractional": [["Ge", 0.0269, 0.046, 0.438], ["Ge", 0.2373, 0.2558, 0.4347], ["Ge", 0.0219, 0.5176, 0.4392], ["Ge", 0.2294, 0.7332, 0.4373], ["Ge", 0.5131, 0.0091, 0.4316], ["Ge", 0.7233, 0.2195, 0.4381], ["Ge", 0.5198, 0.5231, 0.4418], ["Ge", 0.746, 0.7262, 0.4389], ["Ge", 0.1217, 0.3821, 0.3911], ["Ge", 0.3754, 0.1345, 0.393], ["Ge", 0.1223, 0.883, 0.3966], ["Ge", 0.3787, 0.6288, 0.3952], ["Ge", 0.617, 0.371, 0.3965], ["Ge", 0.8758, 0.1289, 0.3924], ["Ge", 0.6346, 0.8692, 0.3936], ["Ge", 0.8777, 0.6181, 0.3939], ["Ge", 0.9982, 0.2549, 0.3487], ["Ge", 0.2518, 0.0005, 0.351], ["Ge", 0.999, 0.7529, 0.3513], ["Ge", 0.2543, 0.5028, 0.35], ["Ge", 0.4987, 0.2535, 0.3489], ["Ge", 0.754, 0.9986, 0.3496], ["Ge", 0.5016, 0.7523, 0.3501], ["Ge", 0.7489, 0.4944, 0.3514], ["Ge", 0.125, 0.125, 0.3051], ["Ge", 0.375, 0.375, 0.3051], ["Ge", 0.125, 0.625, 0.3051], ["Ge", 0.375, 0.875, 0.3051], ["Ge", 0.625, 0.125, 0.3051], ["Ge", 0.875, 0.375, 0.3051], ["Ge", 0.625, 0.625, 0.3051], ["Ge", 0.875, 0.875, 0.3051], ["Ge", 0.0, 0.0, 0.2615], ["Ge", 0.25, 0.25, 0.2615], ["Ge", 0.0, 0.5, 0.2615], ["Ge", 0.25, 0.75, 0.2615], ["Ge", 0.5, 0.0, 0.2615], ["Ge", 0.75, 0.25, 0.2615], ["Ge", 0.5, 0.5, 0.2615], ["Ge", 0.75, 0.75, 0.2615], ["Ge", 0.125, 0.375, 0.218], ["Ge", 0.375, 0.125, 0.218], ["Ge", 0.125, 0.875, 0.218], ["Ge", 0.375, 0.625, 0.218], ["Ge", 0.625, 0.375, 0.218], ["Ge", 0.875, 0.125, 0.218], ["Ge", 0.625, 0.875, 0.218], ["Ge", 0.875, 0.625, 0.218], ["Ge", 0.0, 0.25, 0.1744], ["Ge", 0.25, 0.0, 0.1744], ["Ge", 0.0, 0.75, 0.1744], ["Ge", 0.25, 0.5, 0.1744], ["Ge", 0.5, 0.25, 0.1744], ["Ge", 0.75, 0.0, 0.1744], ["Ge", 0.5, 0.75, 0.1744], ["Ge", 0.75, 0.5, 0.1744], ["Ge", 0.125, 0.125, 0.1308], ["Ge", 0.375, 0.375, 0.1308], ["Ge", 0.125, 0.625, 0.1308], ["Ge", 0.375, 0.875, 0.1308], ["Ge", 0.625, 0.125, 0.1308], ["Ge", 0.875, 0.375, 0.1308], ["Ge", 0.625, 0.625, 0.1308], ["Ge", 0.875, 0.875, 0.1308], ["Ge", 0.0079, 0.9962, 0.0861], ["Ge", 0.2548, 0.2475, 0.0846], ["Ge", 0.0021, 0.4951, 0.0868], ["Ge", 0.2555, 0.7453, 0.0842], ["Ge", 0.4988, 0.9981, 0.0864], ["Ge", 0.7524, 0.2561, 0.0872], ["Ge", 0.5019, 0.4971, 0.0867], ["Ge", 0.7562, 0.7455, 0.0873], ["Ge", 0.1314, 0.3788, 0.0413], ["Ge", 0.3899, 0.1281, 0.0389], ["Ge", 0.1317, 0.8722, 0.0393], ["Ge", 0.3963, 0.6301, 0.0405], ["Ge", 0.6277, 0.3751, 0.0419], ["Ge", 0.8961, 0.1435, 0.0472], ["Ge", 0.6312, 0.8737, 0.0464], ["Ge", 0.8849, 0.6233, 0.0435], ["Ge", 0.0337, 0.2357, 0.9949], ["Ge", 0.2529, 0.0088, 0.9953], ["Ge", 0.023, 0.7266, 0.996], ["Ge", 0.2894, 0.4718, 0.001], ["Ge", 0.5397, 0.2282, 0.9938], ["Ge", 0.7564, 0.023, 0.0141], ["Ge", 0.5387, 0.7537, 0.9896], ["Ge", 0.7308, 0.5282, 0.0014], ["O", 0.0951, 0.9637, 0.7404], ["Ga", 0.6683, 0.0387, 0.7716], ["O", 0.0388, 0.8291, 0.5344], ["O", 0.9751, 0.0225, 0.5783], ["Al", 0.5641, 0.2509, 0.7201], ["Ga", 0.7828, 0.8929, 0.8331], ["O", 0.2909, 0.9831, 0.9428], ["O", 0.9935, 0.134, 0.6932], ["Al", 0.3809, 0.3414, 0.9327], ["O", 0.1748, 0.3685, 0.54], ["O", 0.2807, 0.2308, 0.9137], ["O", 0.5455, 0.4933, 0.8096], ["O", 0.6626, 0.0042, 0.8254], ["O", 0.352, 0.3332, 0.9892], ["Ga", 0.8579, 0.6318, 0.5788], ["O", 0.2016, 0.0946, 0.6734], ["O", 0.3643, 0.9791, 0.7641], ["Ga", 0.9001, 0.8963, 0.51], ["O", 0.1456, 0.6539, 0.9732], ["O", 0.6026, 0.3405, 0.6207], ["O", 0.2504, 0.6077, 0.8289], ["O", 0.5046, 0.9838, 0.539], ["Ga", 0.3476, 0.1125, 0.6528], ["Ga", 0.1514, 0.7295, 0.8515], ["Ga", 0.1106, 0.2403, 0.6693], ["O", 0.1673, 0.879, 0.8238], ["Ga", 0.1068, 0.5808, 0.6102], ["O", 0.6239, 0.0969, 0.464], ["Ga", 0.9013, 0.4932, 0.6631], ["O", 0.6292, 0.209, 0.5418], ["O", 0.5722, 0.8423, 0.604], ["Al", 0.0793, 0.9953, 0.6827], ["O", 0.8492, 0.6096, 0.8833], ["Ga", 0.0094, 0.2524, 0.8468], ["Ga", 0.5533, 0.3832, 0.8504], ["O", 0.6251, 0.6267, 0.9771], ["Ga", 0.5007, 0.2667, 0.5858], ["O", 0.3862, 0.3657, 0.5587], ["O", 0.9283, 0.9613, 0.819], ["O", 0.9709, 0.3534, 0.666], ["O", 0.1506, 0.4299, 0.7732], ["O", 0.3634, 0.5155, 0.7586], ["O", 0.785, 0.7652, 0.6921], ["Ga", 0.3706, 0.8748, 0.9134], ["Ga", 0.0193, 0.4069, 0.5347], ["Ga", 0.6887, 0.634, 0.6995], ["O", 0.2778, 0.5886, 0.5368], ["O", 0.6995, 0.218, 0.6919], ["O", 0.4103, 0.7554, 0.9537], ["O", 0.5611, 0.1093, 0.6077], ["O", 0.6072, 0.6354, 0.8842], ["O", 0.7691, 0.8588, 0.8899], ["O", 0.0296, 0.2664, 0.9422], ["Ga", 0.3554, 0.5773, 0.5879], ["O", 0.2636, 0.7566, 0.8949], ["O", 0.1383, 0.1121, 0.978], ["Al", 0.553, 0.0744, 0.8603], ["O", 0.3625, 0.7076, 0.6249], ["O", 0.7825, 0.2923, 0.479], ["O", 0.8759, 0.1874, 0.8662], ["Ga", 0.9625, 0.1766, 0.5916], ["Al", 0.3181, 0.4364, 0.5149], ["O", 0.4705, 0.5031, 0.4935], ["O", 0.8387, 0.7809, 0.4764], ["O", 0.4035, 0.1096, 0.8443], ["O", 0.6018, 0.2262, 0.8426], ["O", 0.9093, 0.7761, 0.6042], ["O", 0.1595, 0.3311, 0.8527], ["Ga", 0.7515, 0.3185, 0.5333], ["Al", 0.8971, 0.5451, 0.8363], ["O", 0.6016, 0.9156, 0.7425], ["O", 0.0132, 0.6159, 0.6577], ["Al", 0.6307, 0.0657, 0.5201], ["O", 0.0981, 0.1014, 0.8779], ["O", 0.273, 0.7786, 0.487], ["O", 0.8176, 0.0153, 0.7461], ["O", 0.3507, 0.2299, 0.6142], ["Ga", 0.276, 0.6592, 0.9401], ["Ga", 0.7867, 0.4326, 0.7557], ["O", 0.4777, 0.1187, 0.6876], ["O", 0.2953, 0.763, 0.7551], ["O", 0.5965, 0.6175, 0.6532], ["Ga", 0.1308, 0.4796, 0.8263], ["O", 0.4114, 0.3736, 0.8769], ["Ga", 0.6068, 0.789, 0.8949], ["Al", 0.5154, 0.4668, 0.7545], ["Ga", 0.9264, 0.7579, 0.6604], ["Ga", 0.3092, 0.2571, 0.8547], ["O", 0.6942, 0.3996, 0.8799], ["O", 0.1362, 0.1486, 0.4553], ["O", 0.5163, 0.5736, 0.5798], ["O", 0.7826, 0.4722, 0.9551], ["O", 0.944, 0.9082, 0.6812], ["O", 0.8936, 0.3155, 0.7419], ["O", 0.4262, 0.9302, 0.4646], ["Al", 0.507, 0.7406, 0.642], ["O", 0.7321, 0.6835, 0.5494], ["O", 0.6442, 0.6143, 0.4613], ["O", 0.4375, 0.343, 0.7247], ["Ga", 0.054, 0.9617, 0.8567], ["Al", 0.2924, 0.3709, 0.7501], ["Ga", 0.2194, 0.9004, 0.7707], ["O", 0.48, 0.824, 0.688], ["O", 0.1515, 0.7231, 0.5888], ["Ga", 0.6483, 0.8207, 0.5519], ["Ga", 0.4568, 0.8298, 0.753], ["O", 0.7346, 0.7628, 0.8084], ["O", 0.8328, 0.9807, 0.9688], ["O", 0.4798, 0.7252, 0.797], ["Ga", 0.6386, 0.4937, 0.6088], ["O", 0.3717, 0.9684, 0.6247], ["O", 0.612, 0.851, 0.9486], ["Ga", 0.733, 0.2367, 0.8778], ["O", 0.9715, 0.4568, 0.4845], ["Al", 0.7977, 0.9229, 0.7009], ["O", 0.523, 0.2793, 0.9436], ["Al", 0.1973, 0.7403, 0.5348], ["Ga", 0.4064, 0.1245, 0.7868], ["Ga", 0.2671, 0.8406, 0.6124], ["O", 0.1104, 0.2492, 0.611], ["O", 0.5961, 0.6056, 0.7432], ["O", 0.6453, 0.1062, 0.9857], ["O", 0.3102, 0.501, 0.9447], ["O", 0.7857, 0.5379, 0.7983], ["Ga", 0.053, 0.3098, 0.7564], ["O", 0.7981, 0.5379, 0.6212], ["Ga", 0.9705, 0.041, 0.7699], ["Al", 0.3447, 0.6424, 0.7882], ["O", 0.5559, 0.1498, 0.7627], ["Al", 0.4092, 0.8573, 0.5121], ["O", 0.8383, 0.1867, 0.6296], ["O", 0.1778, 0.3027, 0.7158], ["O", 0.9941, 0.5407, 0.5701], ["Al", 0.0263, 0.8798, 0.5881], ["O", 0.6914, 0.4615, 0.5481], ["O", 0.6571, 0.096, 0.901], ["O", 0.9113, 0.7442, 0.9597], ["Al", 0.2425, 0.3275, 0.5889], ["O", 0.2355, 0.4798, 0.6135], ["O", 0.4987, 0.9099, 0.8799], ["O", 0.1232, 0.9008, 0.6343], ["O", 0.0355, 0.6192, 0.8341], ["O", 0.8088, 0.5252, 0.7073], ["Al", 0.1443, 0.1689, 0.9245], ["O", 0.3223, 0.262, 0.7918], ["O", 0.1281, 0.6243, 0.456], ["O", 0.0296, 0.8196, 0.8829], ["Ga", 0.8985, 0.7526, 0.9054], ["Ga", 0.8655, 0.2389, 0.688], ["O", 0.9644, 0.4065, 0.8289], ["O", 0.0349, 0.1784, 0.7912], ["Ga", 0.5467, 0.9721, 0.6913], ["Ga", 0.6859, 0.1472, 0.6404], ["O", 0.9379, 0.0246, 0.4806], ["O", 0.6411, 0.3721, 0.7462], ["O", 0.5289, 0.7539, 0.52], ["Ga", 0.708, 0.9834, 0.9352], ["O", 0.9095, 0.2942, 0.5535], ["Ga", 0.7179, 0.5372, 0.9093], ["O", 0.3057, 0.3533, 0.4686], ["O", 0.7373, 0.9483, 0.5316], ["Ga", 0.5908, 0.5883, 0.5262], ["Al", 0.496, 0.9759, 0.5932], ["O", 0.3047, 0.8493, 0.5549], ["Ga", 0.6336, 0.6392, 0.802], ["O", 0.6949, 0.991, 0.6676]]}, "structure_after_r2scan": {"lattice_angstrom": [[11.361, 0.0, 0.0], [0.0, 11.361, 0.0], [0.0, 0.0, 32.578]], "sites_fractional": [["Ge", 0.0234, 0.0458, 0.4372], ["Ge", 0.2333, 0.2511, 0.4338], ["Ge", 0.0172, 0.5173, 0.4369], ["Ge", 0.2243, 0.7315, 0.435], ["Ge", 0.5066, 0.0086, 0.4299], ["Ge", 0.7192, 0.2174, 0.4367], ["Ge", 0.5138, 0.5219, 0.4401], ["Ge", 0.7395, 0.7255, 0.4385], ["Ge", 0.12, 0.3797, 0.3908], ["Ge", 0.3727, 0.1343, 0.392], ["Ge", 0.1191, 0.8829, 0.3961], ["Ge", 0.3758, 0.629, 0.3943], ["Ge", 0.614, 0.3696, 0.3963], ["Ge", 0.8736, 0.1285, 0.392], ["Ge", 0.6306, 0.8692, 0.3938], ["Ge", 0.8732, 0.6196, 0.3935], ["Ge", 0.9966, 0.2539, 0.3478], ["Ge", 0.2498, 0.9992, 0.3501], ["Ge", 0.9974, 0.7525, 0.3504], ["Ge", 0.2526, 0.501, 0.3491], ["Ge", 0.4973, 0.2525, 0.3479], ["Ge", 0.7526, 0.9973, 0.3491], ["Ge", 0.5004, 0.7514, 0.3492], ["Ge", 0.7473, 0.4937, 0.3506], ["Ge", 0.125, 0.125, 0.3051], ["Ge", 0.375, 0.375, 0.3051], ["Ge", 0.125, 0.625, 0.3051], ["Ge", 0.375, 0.875, 0.3051], ["Ge", 0.625, 0.125, 0.3051], ["Ge", 0.875, 0.375, 0.3051], ["Ge", 0.625, 0.625, 0.3051], ["Ge", 0.875, 0.875, 0.3051], ["Ge", 0.0, 0.0, 0.2615], ["Ge", 0.25, 0.25, 0.2615], ["Ge", 0.0, 0.5, 0.2615], ["Ge", 0.25, 0.75, 0.2615], ["Ge", 0.5, 0.0, 0.2615], ["Ge", 0.75, 0.25, 0.2615], ["Ge", 0.5, 0.5, 0.2615], ["Ge", 0.75, 0.75, 0.2615], ["Ge", 0.125, 0.375, 0.218], ["Ge", 0.375, 0.125, 0.218], ["Ge", 0.125, 0.875, 0.218], ["Ge", 0.375, 0.625, 0.218], ["Ge", 0.625, 0.375, 0.218], ["Ge", 0.875, 0.125, 0.218], ["Ge", 0.625, 0.875, 0.218], ["Ge", 0.875, 0.625, 0.218], ["Ge", 0.0, 0.25, 0.1744], ["Ge", 0.25, 0.0, 0.1744], ["Ge", 0.0, 0.75, 0.1744], ["Ge", 0.25, 0.5, 0.1744], ["Ge", 0.5, 0.25, 0.1744], ["Ge", 0.75, 0.0, 0.1744], ["Ge", 0.5, 0.75, 0.1744], ["Ge", 0.75, 0.5, 0.1744], ["Ge", 0.125, 0.125, 0.1308], ["Ge", 0.375, 0.375, 0.1308], ["Ge", 0.125, 0.625, 0.1308], ["Ge", 0.375, 0.875, 0.1308], ["Ge", 0.625, 0.125, 0.1308], ["Ge", 0.875, 0.375, 0.1308], ["Ge", 0.625, 0.625, 0.1308], ["Ge", 0.875, 0.875, 0.1308], ["Ge", 0.0064, 0.9971, 0.0863], ["Ge", 0.2536, 0.2467, 0.0849], ["Ge", 0.0001, 0.4958, 0.0866], ["Ge", 0.2514, 0.746, 0.0842], ["Ge", 0.498, 0.9983, 0.0872], ["Ge", 0.7508, 0.2573, 0.0873], ["Ge", 0.5004, 0.4983, 0.0866], ["Ge", 0.7554, 0.7456, 0.0874], ["Ge", 0.1285, 0.3763, 0.0413], ["Ge", 0.3841, 0.1237, 0.0396], ["Ge", 0.1246, 0.8703, 0.0384], ["Ge", 0.3889, 0.629, 0.0404], ["Ge", 0.6239, 0.3747, 0.0415], ["Ge", 0.8923, 0.1421, 0.0471], ["Ge", 0.6272, 0.8725, 0.0467], ["Ge", 0.8799, 0.6216, 0.0426], ["Ge", 0.0299, 0.233, 0.9957], ["Ge", 0.2466, 0.0069, 0.9962], ["Ge", 0.0167, 0.7232, 0.9953], ["Ge", 0.2849, 0.4704, 0.0012], ["Ge", 0.5225, 0.2334, 0.9949], ["Ge", 0.7508, 0.0218, 0.0153], ["Ge", 0.5271, 0.7512, 0.9918], ["Ge", 0.7251, 0.5276, 0.0009], ["O", 0.0822, 0.9593, 0.7383], ["Ga", 0.6549, 0.0309, 0.7694], ["O", 0.0306, 0.8281, 0.5317], ["O", 0.9643, 0.0189, 0.5758], ["Al", 0.5514, 0.2435, 0.7172], ["Ga", 0.7695, 0.883, 0.8309], ["O", 0.2864, 0.9783, 0.9442], ["O", 0.9815, 0.13, 0.6902], ["Al", 0.3721, 0.3385, 0.9315], ["O", 0.1622, 0.3675, 0.538], ["O", 0.2695, 0.2285, 0.9131], ["O", 0.5352, 0.4887, 0.807], ["O", 0.6487, 0.9951, 0.8232], ["O", 0.3522, 0.3334, 0.9895], ["Ga", 0.8456, 0.6303, 0.5754], ["O", 0.1904, 0.0916, 0.6718], ["O", 0.351, 0.9734, 0.7625], ["Ga", 0.8915, 0.8992, 0.5082], ["O", 0.1423, 0.6484, 0.9749], ["O", 0.5856, 0.3465, 0.6193], ["O", 0.2405, 0.6037, 0.8272], ["O", 0.4935, 0.9863, 0.5369], ["Ga", 0.3349, 0.1106, 0.6498], ["Ga", 0.141, 0.7256, 0.8499], ["Ga", 0.098, 0.2363, 0.6665], ["O", 0.1553, 0.8754, 0.8219], ["Ga", 0.0947, 0.5805, 0.6069], ["O", 0.6165, 0.0978, 0.4626], ["Ga", 0.8896, 0.49, 0.6594], ["O", 0.6144, 0.2119, 0.5408], ["O", 0.5586, 0.8426, 0.6015], ["Al", 0.0671, 0.9918, 0.6801], ["O", 0.8398, 0.6027, 0.8809], ["Ga", 0.9982, 0.2488, 0.8442], ["Ga", 0.5426, 0.3782, 0.8477], ["O", 0.6185, 0.6285, 0.9795], ["Ga", 0.4894, 0.2685, 0.584], ["O", 0.3736, 0.3732, 0.5583], ["O", 0.9149, 0.9565, 0.8173], ["O", 0.9575, 0.3494, 0.6632], ["O", 0.139, 0.4232, 0.7714], ["O", 0.3514, 0.5091, 0.7568], ["O", 0.7732, 0.7594, 0.6895], ["Ga", 0.3606, 0.8685, 0.9134], ["Ga", 0.0073, 0.4055, 0.5316], ["Ga", 0.6769, 0.6278, 0.6956], ["O", 0.2647, 0.5883, 0.5349], ["O", 0.6868, 0.2116, 0.6886], ["O", 0.401, 0.749, 0.9533], ["O", 0.5485, 0.1079, 0.6065], ["O", 0.596, 0.6339, 0.8863], ["O", 0.7592, 0.8466, 0.8867], ["O", 0.0213, 0.2629, 0.9431], ["Ga", 0.3443, 0.5717, 0.5852], ["O", 0.2509, 0.7522, 0.8945], ["O", 0.1343, 0.1117, 0.9785], ["Al", 0.5409, 0.066, 0.8583], ["O", 0.3491, 0.704, 0.6222], ["O", 0.7767, 0.2859, 0.4789], ["O", 0.8658, 0.1867, 0.8652], ["Ga", 0.951, 0.1736, 0.588], ["Al", 0.3076, 0.4381, 0.5126], ["O", 0.4603, 0.5041, 0.4917], ["O", 0.8272, 0.7789, 0.4779], ["O", 0.392, 0.1042, 0.8423], ["O", 0.5906, 0.2204, 0.84], ["O", 0.8981, 0.774, 0.6013], ["O", 0.1489, 0.3261, 0.8511], ["Ga", 0.7389, 0.3196, 0.5316], ["Al", 0.8862, 0.541, 0.8334], ["O", 0.5874, 0.9104, 0.7395], ["O", 0.001, 0.6133, 0.6548], ["Al", 0.619, 0.0686, 0.5181], ["O", 0.0872, 0.0953, 0.8777], ["O", 0.2655, 0.7784, 0.485], ["O", 0.8049, 0.009, 0.744], ["O", 0.338, 0.2282, 0.6112], ["Ga", 0.2681, 0.6534, 0.9395], ["Ga", 0.774, 0.4265, 0.7523], ["O", 0.4637, 0.1143, 0.6858], ["O", 0.281, 0.7571, 0.753], ["O", 0.583, 0.6166, 0.6502], ["Ga", 0.1197, 0.4753, 0.8241], ["O", 0.402, 0.3675, 0.8753], ["Ga", 0.6012, 0.7877, 0.8968], ["Al", 0.5033, 0.4593, 0.7518], ["Ga", 0.914, 0.7544, 0.6573], ["Ga", 0.2986, 0.252, 0.8535], ["O", 0.6806, 0.3942, 0.8787], ["O", 0.1332, 0.1457, 0.4558], ["O", 0.5048, 0.5782, 0.5768], ["O", 0.7723, 0.4725, 0.9539], ["O", 0.932, 0.9034, 0.6793], ["O", 0.8816, 0.3092, 0.7393], ["O", 0.4138, 0.9371, 0.4634], ["Al", 0.4937, 0.7386, 0.6382], ["O", 0.7172, 0.6844, 0.5486], ["O", 0.6373, 0.6128, 0.4612], ["O", 0.4251, 0.3368, 0.7224], ["Ga", 0.0412, 0.9573, 0.8551], ["Al", 0.2801, 0.3651, 0.7478], ["Ga", 0.2061, 0.895, 0.7685], ["O", 0.4636, 0.8206, 0.6852], ["O", 0.1382, 0.724, 0.5862], ["Ga", 0.6376, 0.8239, 0.549], ["Ga", 0.4426, 0.824, 0.7491], ["O", 0.7256, 0.7572, 0.8023], ["O", 0.8155, 0.9804, 0.968], ["O", 0.469, 0.7194, 0.7929], ["Ga", 0.6259, 0.4957, 0.6051], ["O", 0.3595, 0.9667, 0.6225], ["O", 0.5988, 0.8526, 0.9499], ["Ga", 0.7203, 0.2314, 0.8754], ["O", 0.9603, 0.461, 0.4825], ["Al", 0.7857, 0.9159, 0.6988], ["O", 0.513, 0.2738, 0.9431], ["Al", 0.1863, 0.7407, 0.5319], ["Ga", 0.3942, 0.1192, 0.7846], ["Ga", 0.2557, 0.8381, 0.6099], ["O", 0.0985, 0.2453, 0.6085], ["O", 0.5845, 0.5969, 0.7394], ["O", 0.6312, 0.104, 0.9873], ["O", 0.3026, 0.495, 0.944], ["O", 0.7748, 0.5305, 0.7954], ["Ga", 0.0408, 0.3043, 0.7538], ["O", 0.7856, 0.5389, 0.6187], ["Ga", 0.9574, 0.0343, 0.7681], ["Al", 0.3333, 0.6372, 0.7858], ["O", 0.5436, 0.1433, 0.7604], ["Al", 0.3969, 0.8588, 0.5094], ["O", 0.8273, 0.1795, 0.6267], ["O", 0.1644, 0.2995, 0.7132], ["O", 0.981, 0.5389, 0.5677], ["Al", 0.0165, 0.8755, 0.5854], ["O", 0.6807, 0.4633, 0.546], ["O", 0.644, 0.0928, 0.899], ["O", 0.908, 0.7375, 0.9577], ["Al", 0.2291, 0.3275, 0.5865], ["O", 0.2214, 0.4785, 0.6117], ["O", 0.4888, 0.9062, 0.8801], ["O", 0.1116, 0.8991, 0.6323], ["O", 0.0252, 0.6148, 0.8318], ["O", 0.7956, 0.5179, 0.7039], ["Al", 0.1333, 0.165, 0.9241], ["O", 0.3109, 0.257, 0.7897], ["O", 0.1233, 0.6234, 0.4545], ["O", 0.0184, 0.8146, 0.8808], ["Ga", 0.8872, 0.747, 0.9036], ["Ga", 0.8529, 0.2345, 0.685], ["O", 0.9541, 0.4025, 0.8266], ["O", 0.0216, 0.1729, 0.7891], ["Ga", 0.5326, 0.9676, 0.6884], ["Ga", 0.6774, 0.1349, 0.6379], ["O", 0.9311, 0.0269, 0.4795], ["O", 0.6288, 0.3639, 0.7439], ["O", 0.5183, 0.7577, 0.5172], ["Ga", 0.6773, 0.9973, 0.9409], ["O", 0.8975, 0.2943, 0.5522], ["Ga", 0.7085, 0.5325, 0.9073], ["O", 0.2981, 0.3504, 0.4682], ["O", 0.7264, 0.9529, 0.5304], ["Ga", 0.58, 0.5921, 0.5231], ["Al", 0.4825, 0.9759, 0.5905], ["O", 0.2937, 0.8499, 0.5528], ["Ga", 0.6231, 0.6349, 0.7968], ["O", 0.6825, 0.9831, 0.6655]]}, "definitions": "The barrier for holes is the channel's valence edge less the insulator's, and that for electrons is the insulator's conduction edge less the channel's. By our own rule, the glass's valence edge passes over one filled level for every 20 anions, which in oxides usually puts it 0.2 to 0.7 eV under the highest, and with nitrogen can put it further. Its conduction edge passes over up to as many empty levels that are spread over fewer than ten atoms.", "run_times": ["r²SCAN and HSE06 on the channel's crystal in our DFT code (8 atoms): 44 s on 16 vCPUs (Intel Xeon).", "melt, quench and vibrations of the glass with PET-MAD, 6 runs (125 atoms): 1,262 to 3,240 s each on 4 vCPUs (AMD EPYC, Intel Xeon).", "r²SCAN relaxation of the glass in our DFT code, 6 runs (125 atoms): 113 to 561 s each on 16 vCPUs (AMD EPYC, Intel Xeon).", "levels of the glass in our DFT code, once with HSE06 and twice with dielectric-dependent PBE0, 6 runs (125 atoms): 274 to 1,217 s each on 16 vCPUs (AMD EPYC, Intel Xeon).", "melt and quench of the insulator on the channel with PET-MAD, 10 runs (254 atoms): 747 to 1,841 s each on 16 vCPUs (AMD EPYC, Intel Xeon).", "r²SCAN relaxation of the stack in our DFT code, 10 runs (254 atoms): 224 to 431 s each on 16 vCPUs (AMD EPYC, Intel Xeon)."]}